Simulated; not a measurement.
{"formula": "MoCrAs2", "space_group": "Pmc2_1", "property": "magnetic moments under pressure", "method": {"name": "r²SCAN, from cells of slightly less and more volume with the shape and atoms relaxed, at 0 K", "program": "dft", "known_error": "In our tests of r²SCAN on three strongly magnetic metals, the net moment's fall with pressure was within 12% of the measured one in two of them, but three times too small in YFe₂, and in 29 crystals whose d ln m/d ln V was 1 or more, another meta-GGA found no magnetic order in half, and typically differed by a factor of two in the rest."}, "notes": ["The remaining notes are on the crystal's structure and ground state.", "r²SCAN puts the magnetic metals Cr, Fe and Co too low in energy beside many of their compounds, so one that has been made can seem unstable, most of all where that element is among its competing phases.", "r²SCAN can give a metal moments that are too large, or that the real one lacks, and can choose the wrong order."], "values": {"log_moment_slope_with_log_volume": 1.87, "hydrostatic_bulk_modulus_GPa": 109}, "structure": {"cell": {"a": 3.455, "b": 6.369, "c": 5.921}, "sites": [["Mo", "2a", 0, 0.0485, 0], ["Cr", "2b", 0.5, 0.4427, 0.0091], ["As", "2a", 0, 0.3308, 0.3031], ["As", "2b", 0.5, 0.181, 0.7058]], "relaxed_in": "r²SCAN", "starting_structure": "a calculated one from the Materials Project"}, "ground_state": {"method": "r²SCAN", "program": "dft", "energy_above_hull_meV_per_atom": 90, "magnetic_order": "ferrimagnetic"}, "notes_on_the_results": {"notes": ["With 2% less and more volume (steps of 0.02 in ln V), and the shape and atoms relaxed, in the same magnetic order, the pressure changes by +2.30 and −2.07 GPa, which is a bulk modulus of 109 GPa. Each 1% of volume changes a by 0.41%, b by 0.31% and c by 0.27%.", "The integral of the spin density's size, which is 1.03 μB per atom, changes by −3.78% when squeezed and by +3.72% when stretched, so d ln m/d ln V is 1.87. The net moment changes by +0.003 and −0.006 μB per formula unit."]}, "run_times": {"this_property": ["r²SCAN relaxation in a fixed cell, 6 runs (8 atoms, 660 k-points, spin-polarised): from 45 s (3 steps) to 85 s (4 steps) on 16 vCPUs (Intel Xeon), summing to 5.8 min."]}}